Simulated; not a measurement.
{"material": "amorphous Zr₀.₈Ti₀.₂O₁.₂₂N₀.₅₂ on GaN", "family": "amorphous insulators on GaN and silicon carbide", "design": {"channel": "GaN", "host": "Zr", "guest": "Ti", "share": 0.2, "nitrogen": 0.3}, "what": "one periodic stack of amorphous Zr₀.₈Ti₀.₂O₁.₂₂N₀.₅₂ and GaN(0001), with two interfaces", "formula": "Ga120Ti8Zr32H18N144O53", "method": "Quenched from the melt with the learned potential PET-MAD, and partly relaxed in r²SCAN with the channel's inner planes held. The barriers use this stack's line-up, HSE06 edges for the channel, and dielectric-dependent PBE0 edges for the vibrating glass. The channel is two mirrored halves, whose backs are capped with hydrogen and face each other across a gap.", "check_against_measurements": {"summary": "Barriers for holes were compared with 18 photoemission values from three groups, mostly of simple oxides on GaN. A change of insulator within one group's values was 0.63 eV off, against 1.03 eV for predicting no change, but among the metal oxides alone it was hardly better than predicting no change. Barriers for electrons failed the same check (1.6 eV off, no better than no change), and oxynitrides, the interface's own dipole and the other properties are unchecked.", "properties": {"barrier for holes": {"bar": "missed, with an error in a change of 0.63 eV, where 0.5 was allowed and predicting no change gives 1.03", "least_change_taken_as_resolved": "0.65 eV"}}, "failed": {"barrier for electrons": "an error in a change of 1.63 eV, against a bar of 0.50 and 1.60 for predicting no change"}}, "known_limit": "Against 12 measured cases on GaN and SiC, ten of this method's conduction edges were within about 0.8 eV, as often high as low. MgO's was about 3 eV too low, and that of an oxide of Al and Ti 1.5 eV too high. So a change in the barrier for electrons between insulators was no better than predicting none.", "caveats": ["By our own rule, a cell is partly crystallised if its cations' strongest Bragg peak is over half a perfect crystal's. Glassy ones have 0.15 to 0.4 of it, and some lie between.", "The hybrid's gaps of these glasses can miss those of real films by about 2 eV either way. Silica's is 9.9 eV against a measured 8.9 (Afanas'ev and Stesmans, 2000), and MgO's barriers on GaN are 2.3 eV for holes and 0.1 for electrons, against a measured 1.2 and 2.8 (Supardan and colleagues, 2019)."], "against_photoemission": "This very pair wasn't compared. In the check's ZrO₂ on GaN, the insulator's conduction edge over the channel's valence edge is 0.32 eV below one group's measured value, and the barrier for holes is 0.75 eV above one group's measured value. Nitrogen moves the valence edge, and this design may miss by another amount.", "quench_ps": 13.8, "partly_crystallised": false, "strongest_bragg_peak_of_the_cations": 0.349, "barriers_ev": {"electrons": 0.146, "holes": 0.477}, "r2scan_gap_at_one_k_point_ev": 2.236, "largest_force_left_ev_angstrom": 0.11, "structure_from_learned_potential": {"lattice_angstrom": [[9.567, 5.524, 0.0], [-9.567, 5.524, 0.0], [0.0, 0.0, 44.614]], "sites_fractional": [["Ga", 0.0077, 0.5082, 0.6257], ["Ga", 0.1709, 0.8403, 0.6271], ["Ga", 0.0072, 0.01, 0.6304], ["Ga", 0.1775, 0.3429, 0.6307], ["Ga", 0.3423, 0.6757, 0.6286], ["Ga", 0.3404, 0.1752, 0.6301], ["Ga", 0.5093, 0.5104, 0.6289], ["Ga", 0.6769, 0.8443, 0.6302], ["Ga", 0.5094, 0.0084, 0.6279], ["Ga", 0.6751, 0.339, 0.6284], ["Ga", 0.8407, 0.6741, 0.6295], ["Ga", 0.8407, 0.1736, 0.6298], ["N", 0.1748, 0.6738, 0.613], ["N", 0.3402, 0.0094, 0.6146], ["N", 0.1742, 0.1748, 0.6155], ["N", 0.3415, 0.507, 0.6147], ["N", 0.5105, 0.8416, 0.6141], ["N", 0.5074, 0.341, 0.6155], ["N", 0.6742, 0.6751, 0.6149], ["N", 0.8423, 0.0096, 0.6145], ["N", 0.676, 0.1745, 0.614], ["N", 0.838, 0.5058, 0.614], ["N", 0.0042, 0.8432, 0.6145], ["N", 0.0084, 0.3393, 0.615], ["Ga", 0.1682, 0.6677, 0.5699], ["Ga", 0.3344, 0.0016, 0.5708], ["Ga", 0.1673, 0.1674, 0.5714], ["Ga", 0.334, 0.5005, 0.5709], ["Ga", 0.5017, 0.8341, 0.5707], ["Ga", 0.5007, 0.3342, 0.5711], ["Ga", 0.6676, 0.668, 0.5711], ["Ga", 0.8344, 0.001, 0.571], ["Ga", 0.6683, 0.1676, 0.5705], ["Ga", 0.8333, 0.5007, 0.5704], ["Ga", 1.0, 0.8348, 0.5708], ["Ga", 0.0009, 0.3331, 0.571], ["N", 0.0, 0.5, 0.5563], ["N", 0.1667, 0.8333, 0.5563], ["N", 0.0, 0.0, 0.5563], ["N", 0.1667, 0.3333, 0.5563], ["N", 0.3333, 0.6667, 0.5563], ["N", 0.3333, 0.1667, 0.5563], ["N", 0.5, 0.5, 0.5563], ["N", 0.6667, 0.8333, 0.5563], ["N", 0.5, 0.0, 0.5563], ["N", 0.6667, 0.3333, 0.5563], ["N", 0.8333, 0.6667, 0.5563], ["N", 0.8333, 0.1667, 0.5563], ["Ga", 0.0, 0.5, 0.5125], ["Ga", 0.1667, 0.8333, 0.5125], ["Ga", 0.0, 0.0, 0.5125], ["Ga", 0.1667, 0.3333, 0.5125], ["Ga", 0.3333, 0.6667, 0.5125], ["Ga", 0.3333, 0.1667, 0.5125], ["Ga", 0.5, 0.5, 0.5125], ["Ga", 0.6667, 0.8333, 0.5125], ["Ga", 0.5, 0.0, 0.5125], ["Ga", 0.6667, 0.3333, 0.5125], ["Ga", 0.8333, 0.6667, 0.5125], ["Ga", 0.8333, 0.1667, 0.5125], ["N", 0.1667, 0.6667, 0.4981], ["N", 0.3333, 1.0, 0.4981], ["N", 0.1667, 0.1667, 0.4981], ["N", 0.3333, 0.5, 0.4981], ["N", 0.5, 0.8333, 0.4981], ["N", 0.5, 0.3333, 0.4981], ["N", 0.6667, 0.6667, 0.4981], ["N", 0.8333, 1.0, 0.4981], ["N", 0.6667, 0.1667, 0.4981], ["N", 0.8333, 0.5, 0.4981], ["N", 0.0, 0.8333, 0.4981], ["N", 1.0, 0.3333, 0.4981], ["Ga", 0.1667, 0.6667, 0.4543], ["Ga", 0.3333, 1.0, 0.4543], ["Ga", 0.1667, 0.1667, 0.4543], ["Ga", 0.3333, 0.5, 0.4543], ["Ga", 0.5, 0.8333, 0.4543], ["Ga", 0.5, 0.3333, 0.4543], ["Ga", 0.6667, 0.6667, 0.4543], ["Ga", 0.8333, 1.0, 0.4543], ["Ga", 0.6667, 0.1667, 0.4543], ["Ga", 0.8333, 0.5, 0.4543], ["Ga", 0.0, 0.8333, 0.4543], ["Ga", 1.0, 0.3333, 0.4543], ["N", 0.0, 0.5, 0.4399], ["N", 0.1667, 0.8333, 0.4399], ["N", 0.0, 0.0, 0.4399], ["N", 0.1667, 0.3333, 0.4399], ["N", 0.3333, 0.6667, 0.4399], ["N", 0.3333, 0.1667, 0.4399], ["N", 0.5, 0.5, 0.4399], ["N", 0.6667, 0.8333, 0.4399], ["N", 0.5, 0.0, 0.4399], ["N", 0.6667, 0.3333, 0.4399], ["N", 0.8333, 0.6667, 0.4399], ["N", 0.8333, 0.1667, 0.4399], ["Ga", 0.0, 0.5, 0.396], ["Ga", 0.1667, 0.8333, 0.396], ["Ga", 0.0, 0.0, 0.396], ["Ga", 0.1667, 0.3333, 0.396], ["Ga", 0.3333, 0.6667, 0.396], ["Ga", 0.3333, 0.1667, 0.396], ["Ga", 0.5, 0.5, 0.396], ["Ga", 0.6667, 0.8333, 0.396], ["Ga", 0.5, 0.0, 0.396], ["Ga", 0.6667, 0.3333, 0.396], ["Ga", 0.8333, 0.6667, 0.396], ["Ga", 0.8333, 0.1667, 0.396], ["N", 0.1667, 0.6667, 0.3817], ["N", 0.3333, 1.0, 0.3817], ["N", 0.1667, 0.1667, 0.3817], ["N", 0.3333, 0.5, 0.3817], ["N", 0.5, 0.8333, 0.3817], ["N", 0.5, 0.3333, 0.3817], ["N", 0.6667, 0.6667, 0.3817], ["N", 0.8333, 1.0, 0.3817], ["N", 0.6667, 0.1667, 0.3817], ["N", 0.8333, 0.5, 0.3817], ["N", 0.0, 0.8333, 0.3817], ["N", 1.0, 0.3333, 0.3817], ["H", 0.3333, 1.0, 0.3588], ["H", 0.1667, 0.1667, 0.3588], ["H", 0.3333, 0.5, 0.3588], ["H", 0.5, 0.8333, 0.3588], ["H", 0.6667, 0.6667, 0.3588], ["H", 0.6667, 0.1667, 0.3588], ["H", 0.8333, 0.5, 0.3588], ["H", 0.0, 0.8333, 0.3588], ["H", 1.0, 0.3333, 0.3588], ["Ga", 0.9964, 0.4941, 0.9993], ["Ga", 0.165, 0.8293, 0.9986], ["Ga", 0.9948, 0.9925, 0.9978], ["Ga", 0.1639, 0.3297, 0.0004], ["Ga", 0.3348, 0.665, 0.999], ["Ga", 0.3276, 0.1603, 0.0021], ["Ga", 0.497, 0.4921, 0.9992], ["Ga", 0.665, 0.8262, 0.0014], ["Ga", 0.5004, 0.9948, 0.9992], ["Ga", 0.6597, 0.3261, 0.0025], ["Ga", 0.8302, 0.6596, 0.9982], ["Ga", 0.8304, 0.1615, 0.0003], ["N", 0.1658, 0.6623, 0.0137], ["N", 0.3333, 0.9952, 0.014], ["N", 0.1597, 0.1605, 0.0141], ["N", 0.332, 0.4965, 0.0136], ["N", 0.499, 0.8283, 0.0148], ["N", 0.4938, 0.3274, 0.0154], ["N", 0.6631, 0.6575, 0.0141], ["N", 0.8313, 0.9943, 0.0144], ["N", 0.6645, 0.1618, 0.0145], ["N", 0.8297, 0.4943, 0.0144], ["N", 0.9968, 0.8277, 0.0135], ["N", 0.9982, 0.33, 0.0145], ["Ga", 0.1667, 0.6664, 0.0575], ["Ga", 0.3335, 0.9988, 0.0579], ["Ga", 0.165, 0.1656, 0.0581], ["Ga", 0.3334, 0.5001, 0.0577], ["Ga", 0.4997, 0.8326, 0.0582], ["Ga", 0.4992, 0.3332, 0.0588], ["Ga", 0.6665, 0.665, 0.0579], ["Ga", 0.8337, 0.9993, 0.058], ["Ga", 0.6664, 0.1656, 0.0583], ["Ga", 0.8336, 0.5001, 0.058], ["Ga", 0.9996, 0.8327, 0.0574], ["Ga", 0.9998, 0.3334, 0.0581], ["N", 0.0, 0.5, 0.0726], ["N", 0.1667, 0.8333, 0.0726], ["N", 0.0, 0.0, 0.0726], ["N", 0.1667, 0.3333, 0.0726], ["N", 0.3333, 0.6667, 0.0726], ["N", 0.3333, 0.1667, 0.0726], ["N", 0.5, 0.5, 0.0726], ["N", 0.6667, 0.8333, 0.0726], ["N", 0.5, 0.0, 0.0726], ["N", 0.6667, 0.3333, 0.0726], ["N", 0.8333, 0.6667, 0.0726], ["N", 0.8333, 0.1667, 0.0726], ["Ga", 0.0, 0.5, 0.1164], ["Ga", 0.1667, 0.8333, 0.1164], ["Ga", 0.0, 0.0, 0.1164], ["Ga", 0.1667, 0.3333, 0.1164], ["Ga", 0.3333, 0.6667, 0.1164], ["Ga", 0.3333, 0.1667, 0.1164], ["Ga", 0.5, 0.5, 0.1164], ["Ga", 0.6667, 0.8333, 0.1164], ["Ga", 0.5, 0.0, 0.1164], ["Ga", 0.6667, 0.3333, 0.1164], ["Ga", 0.8333, 0.6667, 0.1164], ["Ga", 0.8333, 0.1667, 0.1164], ["N", 0.1667, 0.6667, 0.1308], ["N", 0.3333, 1.0, 0.1308], ["N", 0.1667, 0.1667, 0.1308], ["N", 0.3333, 0.5, 0.1308], ["N", 0.5, 0.8333, 0.1308], ["N", 0.5, 0.3333, 0.1308], ["N", 0.6667, 0.6667, 0.1308], ["N", 0.8333, 1.0, 0.1308], ["N", 0.6667, 0.1667, 0.1308], ["N", 0.8333, 0.5, 0.1308], ["N", 0.0, 0.8333, 0.1308], ["N", 1.0, 0.3333, 0.1308], ["Ga", 0.1667, 0.6667, 0.1746], ["Ga", 0.3333, 1.0, 0.1746], ["Ga", 0.1667, 0.1667, 0.1746], ["Ga", 0.3333, 0.5, 0.1746], ["Ga", 0.5, 0.8333, 0.1746], ["Ga", 0.5, 0.3333, 0.1746], ["Ga", 0.6667, 0.6667, 0.1746], ["Ga", 0.8333, 1.0, 0.1746], ["Ga", 0.6667, 0.1667, 0.1746], ["Ga", 0.8333, 0.5, 0.1746], ["Ga", 0.0, 0.8333, 0.1746], ["Ga", 1.0, 0.3333, 0.1746], ["N", 0.0, 0.5, 0.189], ["N", 0.1667, 0.8333, 0.189], ["N", 0.0, 0.0, 0.189], ["N", 0.1667, 0.3333, 0.189], ["N", 0.3333, 0.6667, 0.189], ["N", 0.3333, 0.1667, 0.189], ["N", 0.5, 0.5, 0.189], ["N", 0.6667, 0.8333, 0.189], ["N", 0.5, 0.0, 0.189], ["N", 0.6667, 0.3333, 0.189], ["N", 0.8333, 0.6667, 0.189], ["N", 0.8333, 0.1667, 0.189], ["Ga", 0.0, 0.5, 0.2329], ["Ga", 0.1667, 0.8333, 0.2329], ["Ga", 0.0, 0.0, 0.2329], ["Ga", 0.1667, 0.3333, 0.2329], ["Ga", 0.3333, 0.6667, 0.2329], ["Ga", 0.3333, 0.1667, 0.2329], ["Ga", 0.5, 0.5, 0.2329], ["Ga", 0.6667, 0.8333, 0.2329], ["Ga", 0.5, 0.0, 0.2329], ["Ga", 0.6667, 0.3333, 0.2329], ["Ga", 0.8333, 0.6667, 0.2329], ["Ga", 0.8333, 0.1667, 0.2329], ["N", 0.1667, 0.6667, 0.2472], ["N", 0.3333, 1.0, 0.2472], ["N", 0.1667, 0.1667, 0.2472], ["N", 0.3333, 0.5, 0.2472], ["N", 0.5, 0.8333, 0.2472], ["N", 0.5, 0.3333, 0.2472], ["N", 0.6667, 0.6667, 0.2472], ["N", 0.8333, 1.0, 0.2472], ["N", 0.6667, 0.1667, 0.2472], ["N", 0.8333, 0.5, 0.2472], ["N", 0.0, 0.8333, 0.2472], ["N", 1.0, 0.3333, 0.2472], ["H", 0.3333, 1.0, 0.2701], ["H", 0.1667, 0.1667, 0.2701], ["H", 0.3333, 0.5, 0.2701], ["H", 0.5, 0.8333, 0.2701], ["H", 0.6667, 0.6667, 0.2701], ["H", 0.6667, 0.1667, 0.2701], ["H", 0.8333, 0.5, 0.2701], ["H", 0.0, 0.8333, 0.2701], ["H", 1.0, 0.3333, 0.2701], ["Zr", 0.9846, 0.5529, 0.818], ["O", 0.7951, 0.5628, 0.8274], ["O", 0.3139, 0.1558, 0.9601], ["N", 0.7316, 0.8688, 0.6717], ["Zr", 0.5219, 0.5235, 0.7593], ["Zr", 0.8519, 0.7595, 0.8135], ["O", 0.6881, 0.619, 0.8855], ["O", 0.5254, 0.9792, 0.959], ["Zr", 0.3758, 0.0521, 0.7549], ["N", 0.3591, 0.6916, 0.6707], ["N", 0.9903, 0.9865, 0.9537], ["O", 0.6172, 0.4097, 0.7766], ["O", 0.5279, 0.5233, 0.6723], ["N", 0.2029, 0.0396, 0.7309], ["Ti", 0.5139, 0.5555, 0.8743], ["O", 0.8954, 0.5665, 0.8955], ["O", 0.5271, 0.1975, 0.7235], ["O", 0.7106, 0.0226, 0.7224], ["N", 0.1918, 0.364, 0.6737], ["Zr", 0.4722, 0.2869, 0.9315], ["O", 0.9993, 0.8599, 0.902], ["O", 0.7307, 0.8995, 0.9053], ["N", 0.4006, 0.8771, 0.7352], ["O", 0.0822, 0.0688, 0.8392], ["O", 0.7713, 0.8637, 0.8348], ["O", 0.0231, 0.2105, 0.7228], ["N", 0.1808, 0.5153, 0.7262], ["Ti", 0.0144, 0.6744, 0.6861], ["N", 0.5149, 0.0174, 0.6702], ["Ti", 0.7912, 0.4569, 0.7601], ["Zr", 0.7173, 0.4427, 0.8646], ["O", 0.652, 0.051, 0.8509], ["O", 0.6708, 0.5153, 0.7255], ["N", 0.3454, 0.6671, 0.9549], ["Zr", 0.1793, 0.9922, 0.9322], ["O", 0.2079, 0.8615, 0.7775], ["O", 0.3762, 0.3711, 0.7239], ["Zr", 0.9956, 0.1727, 0.9349], ["O", 0.9904, 0.9363, 0.7881], ["N", 0.1646, 0.5716, 0.8412], ["O", 0.1659, 0.4914, 0.9057], ["O", 0.4654, 0.4542, 0.9574], ["O", 0.1538, 0.1474, 0.9039], ["Zr", 0.6628, 0.1548, 0.6966], ["Zr", 0.1611, 0.6583, 0.938], ["Ti", 0.8525, 0.0202, 0.694], ["O", 0.8924, 0.4119, 0.8519], ["N", 0.164, 0.8235, 0.6689], ["Ti", 0.0023, 0.125, 0.8053], ["O", 0.9144, 0.1781, 0.833], ["O", 0.1257, 0.2964, 0.7908], ["O", 0.3081, 0.1284, 0.7897], ["N", 0.8083, 0.6423, 0.9553], ["O", 0.0067, 0.5141, 0.6682], ["O", 0.6434, 0.3358, 0.9038], ["Zr", 0.7118, 0.1524, 0.8082], ["O", 0.5448, 0.1383, 0.7862], ["Zr", 0.5683, 0.8562, 0.7474], ["Zr", 0.025, 0.3672, 0.6929], ["Zr", 0.3552, 0.5446, 0.698], ["N", 0.5413, 0.6777, 0.7265], ["Zr", 0.8101, 0.4759, 0.9379], ["O", 0.8757, 0.8651, 0.7232], ["O", 0.6636, 0.3226, 0.671], ["O", 0.4022, 0.4201, 0.7953], ["N", 0.3435, 0.1449, 0.849], ["O", 0.9061, 0.6394, 0.7746], ["O", 0.532, 0.4323, 0.8472], ["N", 0.8536, 0.6673, 0.6719], ["N", 0.1745, 0.8352, 0.9561], ["Zr", 0.2757, 0.5053, 0.812], ["Zr", 0.5283, 0.3539, 0.6966], ["O", 0.3779, 0.0967, 0.9084], ["Zr", 0.9901, 0.3304, 0.7611], ["Ti", 0.5661, 0.7626, 0.8092], ["Zr", 0.3292, 0.4909, 0.9323], ["O", 0.6687, 0.81, 0.9596], ["O", 0.6195, 0.2532, 0.8394], ["Zr", 0.2128, 0.963, 0.8219], ["O", 0.8693, 0.1334, 0.7786], ["N", 0.8439, 0.3658, 0.7885], ["Zr", 0.0483, 0.3788, 0.8702], ["O", 0.2112, 0.3531, 0.8515], ["O", 0.4708, 0.9057, 0.8947], ["Zr", 0.8245, 0.8099, 0.9328], ["N", 0.9862, 0.4991, 0.9567], ["O", 0.6671, 0.6931, 0.7873], ["N", 0.9286, 0.1952, 0.8932], ["N", 0.4545, 0.6535, 0.8417], ["Zr", 0.3359, 0.7354, 0.8659], ["O", 0.1635, 0.3327, 0.9573], ["O", 0.0276, 0.0521, 0.673], ["Zr", 0.0391, 0.8683, 0.7479], ["Zr", 0.4782, 0.2851, 0.8118], ["Zr", 0.722, 0.7057, 0.6977], ["Zr", 0.2292, 0.6831, 0.754], ["Zr", 0.8007, 0.0225, 0.8684], ["O", 0.8666, 0.3704, 0.7293], ["Zr", 0.4731, 0.0688, 0.8691], ["O", 0.4507, 0.6534, 0.9014], ["O", 0.6215, 0.9373, 0.7917], ["O", 0.8488, 0.1618, 0.9598], ["Zr", 0.5363, 0.8479, 0.9327], ["O", 0.0793, 0.7178, 0.7266], ["O", 0.4047, 0.3924, 0.9004], ["Ti", 0.2199, 0.1975, 0.8661], ["O", 0.6351, 0.3249, 0.9608], ["O", 0.3474, 0.21, 0.6725], ["N", 0.8462, 0.1788, 0.6735], ["N", 0.4074, 0.6758, 0.7809], ["Ti", 0.0233, 0.7376, 0.8797], ["N", 0.0333, 0.7715, 0.8377], ["O", 0.1811, 0.7478, 0.8949], ["Zr", 0.1854, 0.1829, 0.7022], ["N", 0.3464, 0.9013, 0.8422], ["O", 0.113, 0.529, 0.7848], ["Zr", 0.3458, 0.8532, 0.6882]]}, "structure_after_r2scan": {"lattice_angstrom": [[9.567, 5.524, 0.0], [-9.567, 5.524, 0.0], [0.0, 0.0, 44.614]], "sites_fractional": [["Ga", 0.0058, 0.5069, 0.6256], ["Ga", 0.1686, 0.8385, 0.6273], ["Ga", 0.0055, 0.0085, 0.6304], ["Ga", 0.1755, 0.3414, 0.6308], ["Ga", 0.3403, 0.6746, 0.6287], ["Ga", 0.3378, 0.1733, 0.6302], ["Ga", 0.5074, 0.5084, 0.6291], ["Ga", 0.6747, 0.8419, 0.6302], ["Ga", 0.5067, 0.0067, 0.628], ["Ga", 0.673, 0.3379, 0.6286], ["Ga", 0.8385, 0.6724, 0.6297], ["Ga", 0.8382, 0.1717, 0.6298], ["N", 0.1729, 0.6726, 0.613], ["N", 0.3378, 0.0079, 0.6147], ["N", 0.1723, 0.1734, 0.6155], ["N", 0.3403, 0.5062, 0.6149], ["N", 0.5087, 0.8404, 0.6142], ["N", 0.5053, 0.3393, 0.6156], ["N", 0.6723, 0.6732, 0.615], ["N", 0.8406, 0.0078, 0.6147], ["N", 0.6736, 0.1733, 0.6141], ["N", 0.8363, 0.5045, 0.614], ["N", 0.0021, 0.8415, 0.6146], ["N", 0.0065, 0.338, 0.615], ["Ga", 0.1681, 0.6676, 0.57], ["Ga", 0.3341, 0.0015, 0.5708], ["Ga", 0.1672, 0.1674, 0.5714], ["Ga", 0.334, 0.5006, 0.5711], ["Ga", 0.5016, 0.8341, 0.5708], ["Ga", 0.5004, 0.334, 0.5712], ["Ga", 0.6675, 0.6679, 0.5711], ["Ga", 0.8343, 0.0009, 0.5711], ["Ga", 0.668, 0.1675, 0.5706], ["Ga", 0.8331, 0.5006, 0.5704], ["Ga", 0.9998, 0.8347, 0.5709], ["Ga", 0.0009, 0.333, 0.571], ["N", 0.0, 0.5, 0.5563], ["N", 0.1667, 0.8333, 0.5563], ["N", 0.0, 0.0, 0.5563], ["N", 0.1667, 0.3333, 0.5563], ["N", 0.3333, 0.6667, 0.5563], ["N", 0.3333, 0.1667, 0.5563], ["N", 0.5, 0.5, 0.5563], ["N", 0.6667, 0.8333, 0.5563], ["N", 0.5, 0.0, 0.5563], ["N", 0.6667, 0.3333, 0.5563], ["N", 0.8333, 0.6667, 0.5563], ["N", 0.8333, 0.1667, 0.5563], ["Ga", 0.0, 0.5, 0.5125], ["Ga", 0.1667, 0.8333, 0.5125], ["Ga", 0.0, 0.0, 0.5125], ["Ga", 0.1667, 0.3333, 0.5125], ["Ga", 0.3333, 0.6667, 0.5125], ["Ga", 0.3333, 0.1667, 0.5125], ["Ga", 0.5, 0.5, 0.5125], ["Ga", 0.6667, 0.8333, 0.5125], ["Ga", 0.5, 0.0, 0.5125], ["Ga", 0.6667, 0.3333, 0.5125], ["Ga", 0.8333, 0.6667, 0.5125], ["Ga", 0.8333, 0.1667, 0.5125], ["N", 0.1667, 0.6667, 0.4981], ["N", 0.3333, 1.0, 0.4981], ["N", 0.1667, 0.1667, 0.4981], ["N", 0.3333, 0.5, 0.4981], ["N", 0.5, 0.8333, 0.4981], ["N", 0.5, 0.3333, 0.4981], ["N", 0.6667, 0.6667, 0.4981], ["N", 0.8333, 1.0, 0.4981], ["N", 0.6667, 0.1667, 0.4981], ["N", 0.8333, 0.5, 0.4981], ["N", 0.0, 0.8333, 0.4981], ["N", 1.0, 0.3333, 0.4981], ["Ga", 0.1667, 0.6667, 0.4543], ["Ga", 0.3333, 1.0, 0.4543], ["Ga", 0.1667, 0.1667, 0.4543], ["Ga", 0.3333, 0.5, 0.4543], ["Ga", 0.5, 0.8333, 0.4543], ["Ga", 0.5, 0.3333, 0.4543], ["Ga", 0.6667, 0.6667, 0.4543], ["Ga", 0.8333, 1.0, 0.4543], ["Ga", 0.6667, 0.1667, 0.4543], ["Ga", 0.8333, 0.5, 0.4543], ["Ga", 0.0, 0.8333, 0.4543], ["Ga", 1.0, 0.3333, 0.4543], ["N", 0.0, 0.5, 0.4399], ["N", 0.1667, 0.8333, 0.4399], ["N", 0.0, 0.0, 0.4399], ["N", 0.1667, 0.3333, 0.4399], ["N", 0.3333, 0.6667, 0.4399], ["N", 0.3333, 0.1667, 0.4399], ["N", 0.5, 0.5, 0.4399], ["N", 0.6667, 0.8333, 0.4399], ["N", 0.5, 0.0, 0.4399], ["N", 0.6667, 0.3333, 0.4399], ["N", 0.8333, 0.6667, 0.4399], ["N", 0.8333, 0.1667, 0.4399], ["Ga", 0.0, 0.5, 0.396], ["Ga", 0.1667, 0.8333, 0.396], ["Ga", 0.0, 0.0, 0.396], ["Ga", 0.1667, 0.3333, 0.396], ["Ga", 0.3333, 0.6667, 0.396], ["Ga", 0.3333, 0.1667, 0.396], ["Ga", 0.5, 0.5, 0.396], ["Ga", 0.6667, 0.8333, 0.396], ["Ga", 0.5, 0.0, 0.396], ["Ga", 0.6667, 0.3333, 0.396], ["Ga", 0.8333, 0.6667, 0.396], ["Ga", 0.8333, 0.1667, 0.396], ["N", 0.1667, 0.6667, 0.3817], ["N", 0.3333, 1.0, 0.3817], ["N", 0.1667, 0.1667, 0.3817], ["N", 0.3333, 0.5, 0.3817], ["N", 0.5, 0.8333, 0.3817], ["N", 0.5, 0.3333, 0.3817], ["N", 0.6667, 0.6667, 0.3817], ["N", 0.8333, 1.0, 0.3817], ["N", 0.6667, 0.1667, 0.3817], ["N", 0.8333, 0.5, 0.3817], ["N", 0.0, 0.8333, 0.3817], ["N", 1.0, 0.3333, 0.3817], ["H", 0.3333, 1.0, 0.3588], ["H", 0.1667, 0.1667, 0.3588], ["H", 0.3333, 0.5, 0.3588], ["H", 0.5, 0.8333, 0.3588], ["H", 0.6667, 0.6667, 0.3588], ["H", 0.6667, 0.1667, 0.3588], ["H", 0.8333, 0.5, 0.3588], ["H", 0.0, 0.8333, 0.3588], ["H", 1.0, 0.3333, 0.3588], ["Ga", 0.9931, 0.4934, 0.9995], ["Ga", 0.1624, 0.8288, 0.999], ["Ga", 0.9922, 0.9919, 0.9978], ["Ga", 0.1611, 0.3286, 0.0006], ["Ga", 0.3319, 0.6642, 0.9991], ["Ga", 0.3253, 0.1593, 0.0022], ["Ga", 0.4939, 0.4913, 0.9996], ["Ga", 0.6624, 0.8261, 0.0013], ["Ga", 0.4981, 0.9943, 0.9991], ["Ga", 0.6572, 0.3258, 0.0026], ["Ga", 0.8273, 0.66, 0.9984], ["Ga", 0.8286, 0.161, 0.9999], ["N", 0.1633, 0.6616, 0.0138], ["N", 0.3315, 0.9947, 0.0142], ["N", 0.1578, 0.16, 0.0141], ["N", 0.3291, 0.4956, 0.0138], ["N", 0.4968, 0.828, 0.0147], ["N", 0.4913, 0.3266, 0.0155], ["N", 0.6601, 0.6575, 0.0142], ["N", 0.829, 0.9939, 0.0143], ["N", 0.6628, 0.1616, 0.0143], ["N", 0.8268, 0.4943, 0.0145], ["N", 0.9944, 0.8276, 0.0136], ["N", 0.9958, 0.3292, 0.0145], ["Ga", 0.1665, 0.6662, 0.0576], ["Ga", 0.3334, 0.9987, 0.058], ["Ga", 0.1647, 0.1655, 0.058], ["Ga", 0.333, 0.4999, 0.0578], ["Ga", 0.4995, 0.8326, 0.0582], ["Ga", 0.4989, 0.3331, 0.0588], ["Ga", 0.6662, 0.6652, 0.0579], ["Ga", 0.8335, 0.9994, 0.0579], ["Ga", 0.6663, 0.1655, 0.0582], ["Ga", 0.8332, 0.5002, 0.0581], ["Ga", 0.9993, 0.8328, 0.0574], ["Ga", 0.9996, 0.3333, 0.058], ["N", 0.0, 0.5, 0.0726], ["N", 0.1667, 0.8333, 0.0726], ["N", 0.0, 0.0, 0.0726], ["N", 0.1667, 0.3333, 0.0726], ["N", 0.3333, 0.6667, 0.0726], ["N", 0.3333, 0.1667, 0.0726], ["N", 0.5, 0.5, 0.0726], ["N", 0.6667, 0.8333, 0.0726], ["N", 0.5, 0.0, 0.0726], ["N", 0.6667, 0.3333, 0.0726], ["N", 0.8333, 0.6667, 0.0726], ["N", 0.8333, 0.1667, 0.0726], ["Ga", 0.0, 0.5, 0.1164], ["Ga", 0.1667, 0.8333, 0.1164], ["Ga", 0.0, 0.0, 0.1164], ["Ga", 0.1667, 0.3333, 0.1164], ["Ga", 0.3333, 0.6667, 0.1164], ["Ga", 0.3333, 0.1667, 0.1164], ["Ga", 0.5, 0.5, 0.1164], ["Ga", 0.6667, 0.8333, 0.1164], ["Ga", 0.5, 0.0, 0.1164], ["Ga", 0.6667, 0.3333, 0.1164], ["Ga", 0.8333, 0.6667, 0.1164], ["Ga", 0.8333, 0.1667, 0.1164], ["N", 0.1667, 0.6667, 0.1308], ["N", 0.3333, 1.0, 0.1308], ["N", 0.1667, 0.1667, 0.1308], ["N", 0.3333, 0.5, 0.1308], ["N", 0.5, 0.8333, 0.1308], ["N", 0.5, 0.3333, 0.1308], ["N", 0.6667, 0.6667, 0.1308], ["N", 0.8333, 1.0, 0.1308], ["N", 0.6667, 0.1667, 0.1308], ["N", 0.8333, 0.5, 0.1308], ["N", 0.0, 0.8333, 0.1308], ["N", 1.0, 0.3333, 0.1308], ["Ga", 0.1667, 0.6667, 0.1746], ["Ga", 0.3333, 1.0, 0.1746], ["Ga", 0.1667, 0.1667, 0.1746], ["Ga", 0.3333, 0.5, 0.1746], ["Ga", 0.5, 0.8333, 0.1746], ["Ga", 0.5, 0.3333, 0.1746], ["Ga", 0.6667, 0.6667, 0.1746], ["Ga", 0.8333, 1.0, 0.1746], ["Ga", 0.6667, 0.1667, 0.1746], ["Ga", 0.8333, 0.5, 0.1746], ["Ga", 0.0, 0.8333, 0.1746], ["Ga", 1.0, 0.3333, 0.1746], ["N", 0.0, 0.5, 0.189], ["N", 0.1667, 0.8333, 0.189], ["N", 0.0, 0.0, 0.189], ["N", 0.1667, 0.3333, 0.189], ["N", 0.3333, 0.6667, 0.189], ["N", 0.3333, 0.1667, 0.189], ["N", 0.5, 0.5, 0.189], ["N", 0.6667, 0.8333, 0.189], ["N", 0.5, 0.0, 0.189], ["N", 0.6667, 0.3333, 0.189], ["N", 0.8333, 0.6667, 0.189], ["N", 0.8333, 0.1667, 0.189], ["Ga", 0.0, 0.5, 0.2329], ["Ga", 0.1667, 0.8333, 0.2329], ["Ga", 0.0, 0.0, 0.2329], ["Ga", 0.1667, 0.3333, 0.2329], ["Ga", 0.3333, 0.6667, 0.2329], ["Ga", 0.3333, 0.1667, 0.2329], ["Ga", 0.5, 0.5, 0.2329], ["Ga", 0.6667, 0.8333, 0.2329], ["Ga", 0.5, 0.0, 0.2329], ["Ga", 0.6667, 0.3333, 0.2329], ["Ga", 0.8333, 0.6667, 0.2329], ["Ga", 0.8333, 0.1667, 0.2329], ["N", 0.1667, 0.6667, 0.2472], ["N", 0.3333, 1.0, 0.2472], ["N", 0.1667, 0.1667, 0.2472], ["N", 0.3333, 0.5, 0.2472], ["N", 0.5, 0.8333, 0.2472], ["N", 0.5, 0.3333, 0.2472], ["N", 0.6667, 0.6667, 0.2472], ["N", 0.8333, 1.0, 0.2472], ["N", 0.6667, 0.1667, 0.2472], ["N", 0.8333, 0.5, 0.2472], ["N", 0.0, 0.8333, 0.2472], ["N", 1.0, 0.3333, 0.2472], ["H", 0.3333, 1.0, 0.2701], ["H", 0.1667, 0.1667, 0.2701], ["H", 0.3333, 0.5, 0.2701], ["H", 0.5, 0.8333, 0.2701], ["H", 0.6667, 0.6667, 0.2701], ["H", 0.6667, 0.1667, 0.2701], ["H", 0.8333, 0.5, 0.2701], ["H", 0.0, 0.8333, 0.2701], ["H", 1.0, 0.3333, 0.2701], ["Zr", 0.9717, 0.545, 0.8178], ["O", 0.7836, 0.5557, 0.8277], ["O", 0.3092, 0.15, 0.9604], ["N", 0.7226, 0.8613, 0.6719], ["Zr", 0.5094, 0.5152, 0.7596], ["Zr", 0.8395, 0.751, 0.8132], ["O", 0.6779, 0.6137, 0.8858], ["O", 0.5188, 0.9766, 0.9589], ["Zr", 0.367, 0.0457, 0.755], ["N", 0.3538, 0.6902, 0.6708], ["N", 0.9863, 0.9842, 0.9539], ["O", 0.6031, 0.4005, 0.7768], ["O", 0.5229, 0.5192, 0.6723], ["N", 0.1948, 0.0322, 0.7303], ["Ti", 0.5037, 0.5503, 0.8745], ["O", 0.8846, 0.5618, 0.8952], ["O", 0.521, 0.1919, 0.7235], ["O", 0.7025, 0.0173, 0.7217], ["N", 0.1866, 0.3599, 0.6738], ["Zr", 0.4657, 0.284, 0.9318], ["O", 0.993, 0.8576, 0.9018], ["O", 0.7228, 0.8964, 0.9051], ["N", 0.3907, 0.8685, 0.7353], ["O", 0.0628, 0.0571, 0.8391], ["O", 0.7571, 0.853, 0.8346], ["O", 0.0169, 0.2073, 0.7226], ["N", 0.1743, 0.5122, 0.7252], ["Ti", 0.0074, 0.6691, 0.6862], ["N", 0.5084, 0.0145, 0.6702], ["Ti", 0.7781, 0.4468, 0.7604], ["Zr", 0.7053, 0.4356, 0.8646], ["O", 0.6416, 0.0441, 0.8514], ["O", 0.6609, 0.5097, 0.7257], ["N", 0.3381, 0.6645, 0.9553], ["Zr", 0.1754, 0.9874, 0.9321], ["O", 0.198, 0.856, 0.777], ["O", 0.3675, 0.3644, 0.7238], ["Zr", 0.9926, 0.1696, 0.9345], ["O", 0.9785, 0.9268, 0.7879], ["N", 0.1532, 0.5672, 0.8411], ["O", 0.154, 0.484, 0.9064], ["O", 0.4586, 0.4516, 0.9581], ["O", 0.1529, 0.1455, 0.905], ["Zr", 0.6581, 0.1524, 0.6964], ["Zr", 0.1548, 0.6557, 0.9382], ["Ti", 0.8437, 0.0148, 0.6932], ["O", 0.8799, 0.4038, 0.8518], ["N", 0.1581, 0.8186, 0.6691], ["Ti", 0.9853, 0.113, 0.8043], ["O", 0.8972, 0.1657, 0.8318], ["O", 0.1111, 0.2862, 0.7908], ["O", 0.2968, 0.1211, 0.7898], ["N", 0.8044, 0.6433, 0.9557], ["O", 0.0016, 0.5102, 0.6679], ["O", 0.6351, 0.3316, 0.9041], ["Zr", 0.6974, 0.1426, 0.8085], ["O", 0.5323, 0.13, 0.7863], ["Zr", 0.5609, 0.8518, 0.7472], ["Zr", 0.0199, 0.3634, 0.6926], ["Zr", 0.3494, 0.5421, 0.6976], ["N", 0.5315, 0.6714, 0.7265], ["Zr", 0.8037, 0.4756, 0.9381], ["O", 0.8661, 0.8567, 0.7235], ["O", 0.6584, 0.32, 0.6711], ["O", 0.3881, 0.4106, 0.7955], ["N", 0.3262, 0.1377, 0.8495], ["O", 0.895, 0.6282, 0.7751], ["O", 0.5194, 0.4247, 0.8477], ["N", 0.8472, 0.6616, 0.6721], ["N", 0.167, 0.8308, 0.9566], ["Zr", 0.2621, 0.4962, 0.8116], ["Zr", 0.5209, 0.3479, 0.6968], ["O", 0.3719, 0.0931, 0.9088], ["Zr", 0.9771, 0.3202, 0.7609], ["Ti", 0.5527, 0.7528, 0.809], ["Zr", 0.3226, 0.4872, 0.9328], ["O", 0.6631, 0.8094, 0.9595], ["O", 0.6054, 0.2452, 0.8395], ["Zr", 0.2006, 0.9563, 0.8216], ["O", 0.8558, 0.1234, 0.7773], ["N", 0.8306, 0.3553, 0.7885], ["Zr", 0.0394, 0.3767, 0.8705], ["O", 0.2004, 0.349, 0.8516], ["O", 0.4583, 0.9001, 0.8949], ["Zr", 0.8186, 0.8091, 0.9328], ["N", 0.9799, 0.4987, 0.957], ["O", 0.6542, 0.6816, 0.7876], ["N", 0.9288, 0.1872, 0.8919], ["N", 0.4414, 0.6461, 0.8414], ["Zr", 0.3257, 0.7307, 0.8654], ["O", 0.1586, 0.3291, 0.9576], ["O", 0.0205, 0.0469, 0.673], ["Zr", 0.0309, 0.8612, 0.7478], ["Zr", 0.4645, 0.2789, 0.8121], ["Zr", 0.7141, 0.6989, 0.6982], ["Zr", 0.2179, 0.6753, 0.754], ["Zr", 0.7916, 0.0135, 0.8675], ["O", 0.8579, 0.3637, 0.729], ["Zr", 0.4623, 0.064, 0.8693], ["O", 0.4399, 0.6494, 0.9014], ["O", 0.6084, 0.9291, 0.7918], ["O", 0.8467, 0.1602, 0.9594], ["Zr", 0.5283, 0.8449, 0.9325], ["O", 0.0674, 0.7103, 0.7267], ["O", 0.3991, 0.3924, 0.9017], ["Ti", 0.1982, 0.1865, 0.8656], ["O", 0.6309, 0.3251, 0.961], ["O", 0.3411, 0.2055, 0.6725], ["N", 0.8408, 0.1745, 0.6732], ["N", 0.3968, 0.6649, 0.7805], ["Ti", 0.0135, 0.7325, 0.8796], ["N", 0.0213, 0.7643, 0.8375], ["O", 0.1711, 0.744, 0.8953], ["Zr", 0.1787, 0.1782, 0.7022], ["N", 0.3359, 0.8975, 0.8421], ["O", 0.1012, 0.5195, 0.7843], ["Zr", 0.341, 0.8509, 0.6884]]}, "definitions": "The barrier for holes is the channel's valence edge less the insulator's, and that for electrons is the insulator's conduction edge less the channel's. By our own rule, the glass's valence edge passes over one filled level for every 20 anions, which in oxides usually puts it 0.2 to 0.7 eV under the highest, and with nitrogen can put it further. Its conduction edge passes over up to as many empty levels that are spread over fewer than ten atoms.", "run_times": ["r²SCAN and HSE06 on the channel's crystal (4 atoms): 11 s on 16 vCPUs (Intel Xeon).", "melt, quench and vibrations of the glass with PET-MAD, 6 runs (104 atoms): 1,680 to 4,623 s each on 4 vCPUs (AMD EPYC).", "r²SCAN relaxation of the glass in the DFT code, 6 runs (104 atoms): 252 to 1,016 s each on 16 vCPUs (Intel Xeon).", "levels of the glass in the DFT code, once with HSE06 and twice with dielectric-dependent PBE0, 6 runs (104 atoms): 358 to 567 s each on 16 vCPUs (Intel Xeon).", "melt and quench of the insulator on the channel with PET-MAD, 10 runs (285 atoms): 1,431 to 3,702 s each on 16 vCPUs (AMD EPYC).", "r²SCAN relaxation of the stack in the DFT code, 10 runs (375 atoms): 422 to 1,217 s each on 16 vCPUs (Intel Xeon)."]}